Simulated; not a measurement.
{"formula": "FeSn2(BO3)2", "space_group": "C2/m", "property": "Raman spectrum", "method": {"name": "harmonic modes at Γ, from force constants by displacements in r²SCAN+U+rVV10", "program": "The DFT code, with our own scripts for the modes and their symmetries", "known_error": "In our tests on 11 magnets with a gap, ten of them with a U, half of 62 measured Raman lines were met within 1.2%, and nine in ten within 3.8%."}, "notes": ["Only a few kinds of bond are examined in naming a mode's motion, so it may also stretch others.", "The magnetic order has less symmetry than the atoms, and the modes are averaged over its domains, so any splitting that it causes is left out.", "Scattering by magnons is left out.", "The values leave out spin–orbit coupling.", "The remaining notes are on the crystal's structure and ground state.", "In our tests on oxides, the gap in r²SCAN with a U missed measured ones by 0.5 eV on average, and was about as often too wide as too narrow.", "r²SCAN+U+rVV10 can choose the wrong magnetic order, or give one to a crystal that really has none."], "caution": "The crystal's structure or ground state is in some doubt; see the notes after the results.", "values": {"lines_allowed_by_symmetry": 15, "strongest_line_cm-1": null, "strongest_line_percent_of_area": null, "strongest_line_efficiency_1e-9_per_cm_per_sr": null, "total_efficiency_1e-9_per_cm_per_sr": null, "lines": [{"frequency_cm-1": 80, "symmetry": "Bg", "kinetic_energy_and_motion": "Sn 96%"}, {"frequency_cm-1": 81, "symmetry": "Ag", "kinetic_energy_and_motion": "Sn 90%"}, {"frequency_cm-1": 153, "symmetry": "Ag", "kinetic_energy_and_motion": "Sn 92%"}, {"frequency_cm-1": 160, "symmetry": "Bg", "kinetic_energy_and_motion": "O 100%; turns BO₃ groups"}, {"frequency_cm-1": 220, "symmetry": "Bg", "kinetic_energy_and_motion": "O 76%, B 22%; shifts BO₃ groups"}, {"frequency_cm-1": 284, "symmetry": "Ag", "kinetic_energy_and_motion": "O 82%, B 17%; shifts BO₃ groups"}, {"frequency_cm-1": 285, "symmetry": "Bg", "kinetic_energy_and_motion": "O 98%; turns BO₃ groups"}, {"frequency_cm-1": 305, "symmetry": "Ag", "kinetic_energy_and_motion": "O 84%; stretches Sn–O"}, {"frequency_cm-1": 389, "symmetry": "Ag", "kinetic_energy_and_motion": "O 84%"}, {"frequency_cm-1": 550, "symmetry": "Bg", "kinetic_energy_and_motion": "O 95%; bends BO₃ groups"}, {"frequency_cm-1": 645, "symmetry": "Ag", "kinetic_energy_and_motion": "O 93%; bends BO₃ groups"}, {"frequency_cm-1": 748, "symmetry": "Ag", "kinetic_energy_and_motion": "B 81%, O 18%; bends BO₃ groups"}, {"frequency_cm-1": 921, "symmetry": "Ag", "kinetic_energy_and_motion": "O 100%; stretches B–O symmetrically"}, {"frequency_cm-1": 1158, "symmetry": "Bg", "kinetic_energy_and_motion": "B 72%, O 28%; stretches B–O antisymmetrically"}, {"frequency_cm-1": 1261, "symmetry": "Ag", "kinetic_energy_and_motion": "B 76%, O 23%; stretches B–O antisymmetrically"}], "optical_modes_by_where_symmetry_allows_them": {"Raman": "9Ag + 6Bg", "infrared": "6Au + 9Bu"}}, "structure": {"cell": {"a": 8.021, "b": 5.64, "c": 6.283, "beta": 96.93}, "sites": [["Fe", "2a", 0, 0, 0], ["Sn", "4i", 0.2901, 0, 0.6714], ["B", "4i", 0.3982, 0, 0.1517], ["O", "4i", 0.2568, 0, 0.0064], ["O", "8j", -0.0192, 0.2938, 0.2241]], "relaxed_in": "r²SCAN+U+rVV10 (U = 2.5 eV on Fe)", "starting_structure": "a calculated one from the Open Quantum Materials Database"}, "ground_state": {"method": "r²SCAN+U+rVV10", "program": "dft", "energy_above_hull_meV_per_atom": 152, "magnetic_order": "antiferromagnetic"}, "notes_on_the_results": {"notes": ["The lines' areas aren't calculated. The DFT code gives a magnet's only in a GGA, and in PBEsol without a U this one has no gap, or almost none.", "A separate calculation of its harmonic spectrum, by frozen waves, found no imaginary mode at its own wavevectors.", "The remaining notes are on the crystal's structure and ground state.", "The crystal's relaxation moved far from the starting structure."]}, "run_times": {"this_property": ["r²SCAN+U+rVV10 finite-difference Γ-point phonons with their ground state (22 atoms, 60 k-points, spin-polarised): 12 min on 16 vCPUs (AMD EPYC).", "PBEsol single point (22 atoms, 40 k-points, spin-polarised): 33 s on 4 vCPUs (Intel Xeon).", "Together these used 3.1 vCPU-hours."]}}